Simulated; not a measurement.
{"formula": "Ta2RhPt", "space_group": "P4/mmm", "property": "optical response and colour of a metal", "method": {"name": "r²SCAN", "program": "dft", "known_error": "In our tests on 21 metals, its reflectance near 633 nm missed the measured one by 4 percentage points in the median, but by 19 to 28 in copper, TiN and AuAl₂, and in an earlier test by 38 in VN."}, "notes": ["The spectrum is that of independent particles, without local fields or spin–orbit coupling. The free electrons' damping isn't calculated, but taken as 0.1 eV. The transitions between bands are smeared by 0.1 eV, and their lifetimes, which would smooth peaks and dips, are left out.", "A reflectance is a flat surface's at normal incidence, and the colour is that of its mirror reflection in daylight. They and ε are means over polarisations. The film is free-standing and has that mean ε, and the sunlight is AM1.5G. The sphere is far smaller than the wavelength, and a value for a range is a mean over photon energy. The dip is the lowest clear local minimum from 390 to 750 nm, and its place is only rough.", "The lowest plasmon is taken as the first energy at which ε₁ rises through zero with an ε₂ under 2, or under 5 if that zero is sharp. The strongest peak of energy loss can lie far higher. Over 8 eV ε₁ often grazes zero, so the plasmon can be many eV wide, and another zero could have counted. Its energy hasn't been tested against measurement."], "structure": {"cell": {"a": 3.99, "c": 3.982}, "sites": [["Ta", "2e", 0, 0.5, 0.5], ["Rh", "1a", 0, 0, 0], ["Pt", "1c", 0.5, 0.5, 0]], "relaxed_in": "r²SCAN", "starting_structure": "a calculated one from the Alexandria database"}, "values": {"unscreened_plasma_energy_of_free_electrons_eV": 6.91, "least_unscreened_plasma_energy_over_polarisations_eV": 6.85, "polarisation_of_plasmon_and_onset": "none, as they are those of the mean ε", "lowest_plasmon_eV": 14.15, "interband_onset_eV": null, "reflectance_percent": {"450 nm": 55, "550 nm": 60, "633 nm": 57, "650 nm": 56}, "permittivity_at_633_nm": {"ε1": 4.2, "ε2": 32}, "dip_in_reflectance": {"wavelength_nm": 740, "reflectance_percent": 54}, "interband_ε2": {"0.5 eV": 21, "0.75 eV": 15, "1 eV": 20, "1.25 eV": 20, "1.5 eV": 22, "2 eV": 32, "3 eV": 16, "5 eV": 12}, "colour_CIELAB": {"L*": 82, "a*": -4, "b*": 3, "C*": 5}, "sunlight_absorbed_by_an_opaque_piece_percent": 37, "daylight_through_a_10_nm_film_percent": 14, "width_of_hyperbolic_range_eV": 0.0, "absorption_of_a_small_sphere_in_water_um2_per_um3": {"400 to 700 nm": 12, "700 to 1350 nm": 5.7}, "mean_interband_ε2_from_800_to_2500_nm": 19}, "ground_state": {"method": "r²SCAN", "program": "dft", "energy_above_hull_meV_per_atom": 0, "magnetic_order": "none"}, "notes_on_the_results": {"notes": ["The free electrons' plasma energy is 6.91 eV (6.8 across c and 7.0 along c). The mean ε₁ first rises through zero at 1.44 eV, but with an ε₂ of 23 that is too damped to count as a plasmon. The lowest zero that is sharp, or has little loss, is the plasmon at 14.15 eV.", "Up to 8 eV, the mean ε₂ of the transitions between bands has a local peak of 32 at 2.0 eV. It is already over 1 at 0.3 eV, the lowest energy that is looked at, so no onset is given. A clear window, in which it stays under 1 just above the plasmon, is looked for only where the plasmon lies under 5 eV.", "At 633 nm, by axis, ε is 4.6 + 40i across c and 3.4 + 15i along c. Depending on the polarisation, it reflects 63% across c and 45% along c, a contrast of 18 points.", "The absorption of a small sphere of it in water has no strong, clear peak between 0.5 and 5 eV, but rises to 42 μm² per μm³ by 5 eV. The sphere's plasmon needs ε₁ near −3.5 and a small ε₂.", "From 2.04 eV to 5.64 eV, ε₁ is negative for one polarisation and positive for another, and that is the widest of several such stretches. But to count as hyperbolic it has to be larger in size than ε₂ in both, and no such range is 0.05 eV wide. Within that stretch it comes nearest at 5.24 eV, where ε is −3.4 + 10i across c and 4.0 + 14i along c."]}, "run_times": {"this_property": ["r²SCAN single point with independent-particle optics (4 atoms, 896 k-points, 40 empty bands, k·p interpolation between the k-points): 6.2 min on 4 vCPUs (AMD EPYC)."]}}